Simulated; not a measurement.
{"step": "SiBr3N(CH3)2* → N(CH3)2* + SiBr3*", "face": "TaSi₂(10-12)", "about": "Part of a network of reactions for the thermal atomic layer deposition of TaSi2 on itself. The slab was cut from the crystal at rev-vdW-DF2's lattice (a = 4.800, c = 6.586 Å), and is 7.6 Å thick, with its lowest 52% of atoms held and Si outermost. In rev-vdW-DF2 it had the lowest surface energy of 24 endings of 6 low-index faces that aren't polar, each in its smallest cell, at chemical potentials midway between those of the film's equilibria with its two neighbouring solids. In rev-vdW-DF2's tests of this slab with Cl, CO and an adatom, a finer k-mesh than the energies' moved an energy of adsorption by up to 0.009 eV (0.6%), a wider cell (where the site was the same) by 0.01 eV (0.7%), and more held layers by 0.06 eV (3.8%), where the percentages are of those energies' mean size.", "method": "Plane-wave PAW DFT in our DFT code. rev-vdW-DF2 made the structures and vibrations, from starts that learned potentials proposed, and r²SCAN+rVV10, optB88-vdW and RPBE are single points on those structures. optB88-vdW is close kin to rev-vdW-DF2, so their agreement shows little, and RPBE has no dispersion, so it binds large fragments too weakly. A star marks what is adsorbed. Each fragment is alone in its cell on a clean face, where a film that grows is crowded and rough. Energies are electronic, with no zero-point energy unless they say so. The slab is Ta27Si60, with its lowest 45 atoms held, in a cell of 1.53 nm² by 25 Å, with a dipole correction. Its k-mesh is 2×2 shifted for structures and 3×3 shifted for energies, which are extrapolated from a Gaussian smearing of 0.2 eV. Each energy had a search for lower electronic states. rev-vdW-DF2's also tested for a magnet, and the other methods have spin only where it found one. Wavenumbers are with the slab held still, so by the reduced mass the stretch of a bond to one of its atoms is too low, by up to about half where that atom is much the lighter. Reactants and products are each at their lowest found, and apart, from runs that aren't among those timed here. For a metal complex that any cycle doses, a whole silane, H2, O2, O3 and N2O, that is only among the forms in which it lands from the gas. Free molecules and solids were relaxed in rev-vdW-DF2 too, in cells and meshes of their own, and each method has one cutoff for them and the slab. Atoms count as bonded within 1.22 times the sum of their covalent radii plus 0.1 Å, and hollows of different stacking aren't told apart.", "search": "The learned potential PET-MAD began 18 scans and 40 guesses with the bonds half made, and refined the lowest, which it also tried at 24 other places. Another learned potential climbed from 32 copies of the lowest tops. DFT tried 1 of the lowest paths, and a lower one may exist. Moves between sites and conformers are taken to be faster than the step. One calculator jumped between all these structures, which is the likely cause of any warning on its trajectory's energy.", "known_errors": ["Against 15 barriers of small molecules on Ru, Rh, Ir and NiAl, derived from measurements (three are those of functionals that match molecular beams, one of them RPBE), the mean absolute error was 0.41 eV (46% of the mean size) in rev-vdW-DF2, 0.50 (55%) in r²SCAN+rVV10, 0.35 (39%) in optB88-vdW and 0.16 (18%) in RPBE. On average rev-vdW-DF2 put the 7 from the gas 0.56 eV (77%) too low, the 5 splittings on the surface 0.29 eV (31%) too low and the 3 recombinations 0.28 eV (22%) too high. In rev-vdW-DF2, 29 differences between them of over 0.2 eV (0.87 on average) were 58% off, and 86% had the right sign. So rev-vdW-DF2 missed our pass mark (0.2 eV and 25%, with differences under 50% off and 85% right in sign). RPBE met it. Trends between faces are barely tested. No measured case had a halogen, a precursor or a large ligand, or was on Mo or a silicide.", "A random 162 steps were searched again on PET-MAD alone, about three times as hard and from another seed. In rev-vdW-DF2 its top was over 0.1 eV lower (about 14% of a typical barrier) in 24, and that much higher in 11. Only 10 of the lower ones were converged saddles that lead to the products, and those were at most 0.5 eV lower.", "As a test of the program alone, VASP made r²SCAN+rVV10 single points on the same structures for 1099 steps of smaller fragments without spin. Its barriers differed from our DFT code's by a mean 0.004 eV (0.6% of their mean size), and by at most 0.03."], "outcome": "The top is a saddle that was converged on DFT's forces, with a negative curvature along its mode. DFT relaxations from its two sides gave the structures before and after it. Those could stop at 0.05 eV/Å, so either may be a shelf and no true minimum.", "top_above_the_reactants_eV": {"rev-vdW-DF2": 1.0, "r²SCAN+rVV10": 1.18, "optB88-vdW": 1.06, "RPBE": 1.29, "range": "0.29 eV, 26% of their mean size (0.18 eV without RPBE)"}, "top_above_the_free_molecule_eV": {"rev-vdW-DF2": 0.21, "r²SCAN+rVV10": 0.36, "optB88-vdW": 0.14, "RPBE": 1.71, "range": "1.57 eV, 260% of their mean size (0.22 eV without RPBE)", "signs": "agree"}, "reaction_energy_eV": {"rev-vdW-DF2": -1.1, "r²SCAN+rVV10": -1.05, "optB88-vdW": -0.95, "RPBE": -0.68, "range": "0.42 eV, 44% of their mean size (0.15 eV without RPBE)", "signs": "agree"}, "rates": {"about": "By transition-state theory, at kT/h over the highest in free energy of the top and the two sides, with no tunnelling, diffusion or count of equivalent paths. Where two fragments meet, a constant is per site, and is to be multiplied by both coverages. The adsorbate's atoms vibrate harmonically on a rigid slab, with imaginary modes and those under 50 cm⁻¹ raised to that, which understates the entropy of what is loosely bound.", "°C": [200, 300, 400], "forward": {"rev-vdW-DF2_zero_point_change_to_the_top_eV": -0.05, "rev-vdW-DF2_prefactor_over_the_top_at_300_°C_per_s": "5.2e+12", "log10_rate_constant_per_s": {"rev-vdW-DF2": [2.5, 4.4, 5.7], "r²SCAN+rVV10": [0.7, 2.8, 4.3], "optB88-vdW": [2.0, 3.9, 5.2], "RPBE": [-0.5, 1.8, 3.5], "range": [3.0, 2.6, 2.2], "range_without_RPBE": [1.8, 1.6, 1.4]}}, "backward": {"rev-vdW-DF2_zero_point_change_to_the_top_eV": -0.04, "rev-vdW-DF2_prefactor_over_the_top_at_300_°C_per_s": "1.6e+13", "log10_rate_constant_per_s": {"rev-vdW-DF2": [-8.8, -4.9, -2.2], "r²SCAN+rVV10": [-10.2, -6.1, -3.2], "optB88-vdW": [-7.8, -4.1, -1.5], "RPBE": [-7.5, -3.8, -1.2], "range": [2.7, 2.3, 2.0], "range_without_RPBE": [2.4, 2.0, 1.7]}}, "from_the_gas": {"about": "Of an ideal gas that is trapped at every collision, and then either leaves or takes this step, on 15 sites a nm².", "collisions_per_site_and_s_at_10_Pa": [4600.0, 4200.0, 3800.0], "log10_chance_per_collision": {"rev-vdW-DF2": [-8.1, -7.5, -7.1], "r²SCAN+rVV10": [-9.8, -8.9, -8.3], "optB88-vdW": [-7.3, -6.9, -6.6], "RPBE": [-24.0, -20.7, -18.4], "range": [16.7, 13.8, 11.8], "range_without_RPBE": [2.5, 2.0, 1.7]}}}, "in_rev-vdW-DF2": {"apart": {"SiBr3N(CH3)2*": "no bond to the slab", "SiBr3*": "Si to 1 Ta; Br to 1 Ta", "N(CH3)2*": "N to 1 Si and 1 Ta"}, "along_the_path": {"before": {"eV_against_the_top_on_the_structures_mesh": -0.95, "parting_N5–Si10_Å": 1.75, "bonded": "no bond to the slab"}, "top": {"eV_against_the_top_on_the_structures_mesh": 0.0, "parting_N5–Si10_Å": 2.26, "bonded": "N to 1 Si; Br to 1 Ta"}, "after": {"eV_against_the_top_on_the_structures_mesh": -0.31, "parting_N5–Si10_Å": 3.29, "bonded": "N to 1 Si; Br to 1 Ta; Br to 1 Si"}}, "at_the_top": {"bonds_to_the_slab_Å": {"N5–Si(s)": [1.88], "Br11–Ta(s)": [2.8]}, "own_bonds_Å": {"C1–N5": 1.49, "N5–C6": 1.48, "N5–Si10": 2.26, "Si10–Br11": 2.41, "Si10–Br12": 2.3, "Si10–Br13": 2.34}, "bader_charge_e": -0.81, "bader_charges_e": {"C1": 0.27, "N5": -1.34, "C6": 0.28, "Si10": 1.53, "Br11": -0.55, "Br12": -0.59, "Br13": -0.55}, "work_function_eV": {"clean": 4.94, "with_it": 4.92}, "d_band_centre_of_the_bonded_atoms_when_clean_eV": 0.62, "moment_of_the_cell_μB": 0.66, "largest_move_of_a_slab_atom_Å": 0.21, "wavenumbers_cm-1": "95i 24 38 44 48 60 65 91 108 115 134 208 230 238 256 272 284 296 350 373 454 866 1004 1058 1093 1117 1197 1376 1399 1418 1423 1436 1440 2904 2913 2963 2976 3017 3019", "structure_Å": "C1 0.00 0.00 2.43; H2 0.03 -0.01 3.53; H3 1.00 -0.28 2.05; H4 -0.24 1.01 2.08; N5 -1.02 -0.97 1.95; C6 -0.65 -2.33 2.40; H7 0.32 -2.63 1.96; H8 -0.56 -2.34 3.50; H9 -1.42 -3.05 2.09; Si10 -2.74 -0.45 3.32; Br11 -3.14 1.57 2.07; Br12 -4.32 -1.88 2.43; Br13 -3.58 0.31 5.38; Si(s) -1.41 -0.77 0.12; Ta(s) -3.13 1.09 -0.69"}}, "notes": ["SiBr3N(CH3)2* is taken as it lands from the gas, with no full bond from its Si to the slab. A form with one may be much lower, and may be the one in which it lands on another face.", "In RPBE the reactant lies above the free molecule at this structure, so that method's rates here mean little."], "run_times": ["a search for a fragment's poses with the learned potential PET-MAD (100 atoms): 1,297 s on 16 vCPUs (Intel Xeon).", "a search for a step's saddles with the learned potential PET-MAD (100 atoms): 2,445 s on 16 vCPUs (AMD EPYC).", "rev-vdW-DF2 search for a saddle and its ends in our DFT code, with the learned potential PET-MAD choosing the steps (100 atoms): 716 s on 16 vCPUs (AMD EPYC).", "rev-vdW-DF2 relaxation of a slab in our DFT code (87 atoms): 36 s on 16 vCPUs (AMD EPYC).", "rev-vdW-DF2 single point on a slab in our DFT code, with a search for lower electronic states, 3 runs (87 to 100 atoms): 24 to 804 s each on 16 vCPUs (AMD EPYC).", "r²SCAN+rVV10 single point on a slab in our DFT code, with a search for lower electronic states, 2 runs (87 to 100 atoms): 135 to 523 s each on 16 vCPUs (AMD EPYC, Intel Xeon).", "optB88-vdW single point on a slab in our DFT code, with a search for lower electronic states, 2 runs (87 to 100 atoms): 43 to 517 s each on 16 vCPUs (AMD EPYC).", "RPBE single point on a slab in our DFT code, with a search for lower electronic states, 2 runs (87 to 100 atoms): 48 to 294 s each on 16 vCPUs (AMD EPYC).", "searches for saddles and their ends with a learned potential, and not DFT (100 atoms): 10 s on one shared H100.", "rev-vdW-DF2 force constants of an adsorbate by finite differences in our DFT code, 3 runs (100 atoms): 446 to 785 s each on 16 vCPUs (AMD EPYC, Intel Xeon)."]}